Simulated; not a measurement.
{"formula": "Ti4AuSnN2", "space_group": "P-6m2", "property": "orbital make-up of the electronic states", "method": {"name": "r²SCAN, with Löwdin's projections of the states", "program": "our DFT code", "known_error": "In our tests on 61 crystals, our DFT code and VASP agreed within 0.05 eV on a centre and 1 point on a share nine times in ten, but another choice of orbitals often changes a share by 10 to 60% of itself, and typically moves a centre by 0.1 eV, or by 0.3 for an early metal's d and 0.7 for a metal's p."}, "notes": ["Our DFT code projects the states on free atoms' orbitals, made orthogonal by Löwdin's method, and our own script averages over energy, so counts and shares are approximate.", "A shell's centre is the mean energy of the middle 80% of its filled states, over all its element's atoms, and its marks are the means around their 10% and 90% points. Its count includes its share of the bonds, so a formally empty shell has one too.", "What a shell has below the lowest energy that is counted, as in the 2s bands of N, O and F, is left out, so its count can be short.", "Energies are from the Fermi level, and states are counted down to −12 eV, or −17 for Sn 5s. A shell may have gaps between its marks, so its centre is a mean and needn't be a level. Weight in a distant band can pull a mark far out, and the centre too.", "Densities of states are of both spins, and are converged to about 5%, except beside narrow peaks and in dips. Those at the Fermi level are averaged over about 0.1 eV, so beside a steep edge they take in its tail.", "The rest of the states lies in shells that aren't named, such as most elements' outer s, or in no orbital, as between the atoms. Most metals' empty p shells aren't projected on, so their neighbours' counts and shares take in part of that weight.", "These states are calculated without spin–orbit coupling, which would split Au 5d and Sn 5p."], "values": {"filled_shells": {"Ti 3d": {"electrons_per_atom": 2.8, "centre_eV": -2.69, "lower_mark_eV": -6.2, "upper_mark_eV": -0.4}, "Au 5d": {"electrons_per_atom": 9.6, "centre_eV": -4.86, "lower_mark_eV": -6.1, "upper_mark_eV": -3.2}, "Sn 5s": {"electrons_per_atom": 1.4, "centre_eV": -8.25, "lower_mark_eV": -11.6, "upper_mark_eV": -3.7}, "Sn 5p": {"electrons_per_atom": 2.8, "centre_eV": -4.21, "lower_mark_eV": -9.0, "upper_mark_eV": -1.9}, "N 2p": {"electrons_per_atom": 4.1, "centre_eV": -5.68, "lower_mark_eV": -6.8, "upper_mark_eV": -4.7}}, "states_at_the_fermi_level_per_eV_per_atom": 0.49, "mean_states_per_eV_per_atom_in_ranges_from_the_fermi_level": {"−1.5 to 0 eV": 0.51, "−0.3 to 0 eV": 0.42, "0 to 0.3 eV": 0.78, "0 to 1.5 eV": 0.79}, "shares_at_the_fermi_level_percent": {"Ti 3d": 82, "Au 5d": 4, "Sn 5p": 3, "N 2p": 3, "Sn 5s": 1, "the rest": 8}, "states_at_the_fermi_level_per_eV_per_atom_of_its_element": {"Ti 3d": 0.81, "Au 5d": 0.15, "Sn 5s": 0.025, "Sn 5p": 0.1, "N 2p": 0.049}}, "structure": {"cell": {"a": 3.073, "c": 13.502}, "sites": [["Ti", "2g", 0, 0, 0.329], ["Ti", "2h", "1/3", "2/3", 0.1629], ["Au", "1a", 0, 0, 0], ["Sn", "1d", "1/3", "2/3", 0.5], ["N", "2i", "2/3", "1/3", 0.244]], "relaxed_in": "r²SCAN", "starting_structure": "a calculated one from the Open Quantum Materials Database"}, "ground_state": {"method": "r²SCAN", "program": "our DFT code", "energy_above_hull_meV_per_atom": 25, "magnetic_order": "none"}, "notes_on_the_results": {"notes": ["Within 1.5 eV of the Fermi level the density of states, per eV and atom and averaged over about 0.1 eV, is highest (1.08) at +1.35 eV. Within 1.5 eV of the Fermi level it is lowest (0.35) at −0.35 eV."]}, "run_times": {"this_property": ["Our DFT code, r²SCAN single point with density of states (8 atoms, 507 k-points, 3,125-point k-mesh for the density of states): 61 s on 4 vCPUs (AMD EPYC)."]}}